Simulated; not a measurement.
{"formula": "C17H15N7O", "space_group": "P-1", "property": "refractive index and optical absorption", "method": {"name": "r²SCAN+rVV10 by independent particles, moved to HSE06's gap, without excitons, local fields, phonons or spin–orbit coupling", "program": "dft", "known_error": "In our tests on three crystals of molecules or rare-gas atoms the refractive index was 6 to 9% too high, partly because their relaxed cells are denser than the measured ones."}, "notes": ["Local fields, which are strong in a molecule or a molecular ion, would lower the index most along its bonds, and can halve the birefringence, though they hardly changed a carbonate's.", "The onsets rest on HSE06's gap, which is too narrow in such crystals, and leave out excitons, which lower a real edge and so take back much of that error, or reverse it. In our two tests, that gap lay 0.3 and 0.4 eV above the measured edge of absorption.", "Coordinates of k are in the reciprocal axes of the conventional cell.", "The remaining notes are on the crystal's structure and ground state.", "In a crystal of molecules, the gap in r²SCAN+rVV10 was typically 35 to 45% narrower than by G₀W₀ in our tests."], "values": {"refractive_index_at_long_wavelengths": 1.87, "electronic_permittivity": 3.51, "refractive_index_at_589_nm": 1.96, "refractive_index_at_589_nm_by_polarisation": {"at 52° from b": 1.58, "at 30° from a": 1.93, "at 38° from b": 2.31}, "birefringence_at_long_wavelengths": 0.597, "birefringence_at_589_nm": 0.739, "abbe_number": 12, "onset_of_direct_absorption_at_1_per_μm_eV": 3.65, "onset_above_band_gap_eV": 0.02, "onset_of_direct_absorption_at_10_per_μm_eV": 3.65, "direct_absorption_at_589_nm_per_μm": 0, "efficiency_of_an_ideal_solar_cell_0.5_μm_thick_by_direct_absorption_percent": 0.7}, "structure": {"cell": {"a": 5.326, "b": 10.581, "c": 14.37, "alpha": 112.49, "beta": 95.72, "gamma": 92.51}, "sites": [["C", "2i", -0.0195, 0.1769, 0.0619], ["C", "2i", 0.0111, 0.2857, 0.4876], ["C", "2i", 0.0369, 0.3343, 0.4058], ["C", "2i", 0.0476, 0.0217, 0.7739], ["C", "2i", 0.0683, 0.1826, 0.5943], ["C", "2i", 0.1414, 0.1009, 0.6526], ["C", "2i", 0.1744, 0.2033, 0.5165], ["C", "2i", 0.1999, 0.4581, 0.8518], ["C", "2i", 0.22, 0.3919, 0.9182], ["C", "2i", 0.2235, 0.2262, 0.123], ["C", "2i", 0.2561, 0.9453, 0.7622], ["C", "2i", 0.3581, 0.0294, 0.637], ["C", "2i", 0.3658, 0.4996, 0.7077], ["C", "2i", 0.3782, 0.439, 0.7834], ["C", "2i", 0.4137, 0.949, 0.6917], ["C", "2i", 0.4143, 0.7039, 0.1543], ["C", "2i", 0.4172, 0.3095, 0.9158], ["H", "2i", 0.0786, 0.977, 0.1708], ["H", "2i", 0.0472, 0.5213, 0.8491], ["H", "2i", 0.0814, 0.4023, 0.9705], ["H", "2i", 0.2048, 0.2508, 0.2032], ["H", "2i", 0.2469, 0.7225, 0.3314], ["H", "2i", 0.2925, 0.8844, 0.8071], ["H", "2i", 0.2612, 0.7697, 0.1609], ["H", "2i", 0.3318, 0.6123, 0.5868], ["H", "2i", 0.3439, 0.1655, 0.4848], ["H", "2i", 0.2973, 0.3199, 0.1164], ["H", "2i", 0.3562, 0.1481, 0.0959], ["H", "2i", 0.4813, 0.0384, 0.5839], ["H", "2i", 0.4426, 0.2541, 0.965], ["H", "2i", 0.4237, 0.1108, 0.3206], ["H", "2i", 0.5215, 0.4847, 0.6613], ["O", "2i", 0.233, 0.326, 0.366], ["N", "2i", 0.0119, 0.9032, 0.28], ["N", "2i", 0.1418, 0.7467, 0.392], ["N", "2i", 0.1737, 0.6128, 0.6218], ["N", "2i", 0.1737, 0.5639, 0.6958], ["N", "2i", 0.18, 0.6832, 0.4557], ["N", "2i", 0.2139, 0.8639, 0.9869], ["N", "2i", 0.4311, 0.6414, 0.2193]], "relaxed_in": "r²SCAN+rVV10", "starting_structure": "a measured one from the Crystallography Open Database"}, "ground_state": {"method": "r²SCAN+rVV10", "program": "dft", "energy_above_hull_meV_per_atom": 245, "magnetic_order": "none"}, "notes_on_the_results": {"notes": ["Every transition is moved up by 0.76 eV, which makes the least direct gap 3.65 eV, as in HSE06. That is also its band gap, to within 0.02 eV.", "The transition across r²SCAN+rVV10's least direct gap, at a point near k = (0.48, 0.31, 0.05), is allowed: its Kane energy 2|p|²/m is 1.62 eV, as a mean over polarisations.", "Some polarisation reaches 1 per μm at 3.65 eV, and at 3.81 eV all of them do, a spread of 0.16 eV. The first polarisation lies at 32° from c and the last at 18° from a, 89° apart.", "Up to 11 eV, the mean ε₂, smoothed by 0.1 eV, has 5 peaks, of which the lowest in energy and the most prominent are 4.4 at 3.8 eV, 3.6 at 4.4 eV, 3.3 at 6.4 eV and 2.1 at 9.1 eV.", "The remaining notes are on the crystal's structure and ground state.", "Its volume ends 7% smaller than in the measured structure from which it began. The calculation leaves out thermal and zero-point expansion."]}, "run_times": {"this_property": ["HSE06 single point with band energies (80 atoms, 12 k-points, bands at 9 k-points): 96 s on 32 vCPUs (Intel Xeon).", "r²SCAN+rVV10 single point with independent-particle optics (80 atoms, 30 k-points, 309 bands, k·p interpolation between the k-points): 2.2 min on 16 vCPUs (Intel Xeon).", "r²SCAN+rVV10 single point with independent-particle optics (80 atoms, 30 k-points, 1 k-point for the optics, 110 empty bands): 42 s on 16 vCPUs (Intel Xeon).", "Together these used 98 vCPU-minutes."]}}